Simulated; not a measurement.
{"formula": "Cs3VO3S", "space_group": "P2_1/m", "property": "refractive index and optical absorption", "method": {"name": "r²SCAN+rVV10 by independent particles, moved to HSE06's gap, without excitons, local fields, phonons or spin–orbit coupling", "program": "dft", "known_error": "In our tests on 54 crystals with direct gaps over 1.2 eV, it missed the refractive index measured below the gap by 3% on average, while Abbe numbers were about a quarter too high, and absorption near the edge was often only half the measured."}, "notes": ["The onsets share the error of HSE06's gap. In our tests on 35 oxides of early transition metals to which it gave over 4 eV, HSE06's gap was always wider than the measured one, mostly an edge of absorption, by 1.0 eV on average.", "The remaining notes are on the crystal's structure and ground state.", "In a chromate or an alkali metal's vanadate, the gap in r²SCAN+rVV10 can be too wide, as four were by 15 to 23% in our tests."], "structure": {"cell": {"a": 6.852, "b": 6.252, "c": 9.557, "beta": 99.63}, "sites": [["Cs", "2e", 0.1747, 0.25, 0.029], ["Cs", "2e", 0.2385, 0.25, 0.5119], ["Cs", "2e", 0.6981, 0.25, 0.2336], ["V", "2e", 0.8071, 0.25, 0.7084], ["O", "2e", 0.6916, 0.25, 0.5378], ["O", "4f", 0.0495, 0.5294, 0.2587], ["S", "2e", 0.5844, 0.25, 0.8551]], "relaxed_in": "r²SCAN+rVV10", "starting_structure": "a guess, made by putting other elements into another crystal's structure, and relaxing or resizing it with learned potentials"}, "values": {"refractive_index_at_long_wavelengths": 1.88, "electronic_permittivity": 3.52, "refractive_index_at_589_nm": 1.93, "refractive_index_at_589_nm_by_polarisation": {"along b": 1.9, "at 50° from a": 1.9, "at 40° from c": 1.98}, "birefringence_at_long_wavelengths": 0.059, "birefringence_at_589_nm": 0.085, "abbe_number": 24, "onset_of_direct_absorption_at_1_per_μm_eV": 4.42, "onset_above_band_gap_eV": 0.07, "onset_of_direct_absorption_at_10_per_μm_eV": 4.49, "direct_absorption_at_589_nm_per_μm": 0, "efficiency_of_an_ideal_solar_cell_0.5_μm_thick_by_direct_absorption_percent": 0.0}, "ground_state": {"method": "r²SCAN+rVV10", "program": "dft", "energy_above_hull_meV_per_atom": 0, "magnetic_order": "none"}, "notes_on_the_results": {"notes": ["Every transition is moved up by 0.92 eV, which makes the least direct gap 4.35 eV, as in HSE06. That is also its band gap, to within 0.02 eV.", "The transition across r²SCAN+rVV10's least direct gap, at Γ, is forbidden or nearly so: its Kane energy 2|p|²/m is under 0.01 eV. The first transition at that point whose mean Kane energy is 1 eV or more lies 0.21 eV higher.", "Some polarisation reaches 1 per μm at 4.41 eV, and at 4.52 eV all of them do, a spread of 0.12 eV. The first polarisation lies at 30° from a and the last at 40° from c, 90° apart.", "Up to 11 eV, the mean ε₂, smoothed by 0.1 eV, has 6 peaks, of which the lowest in energy and the most prominent are 3.7 at 4.7 eV, 2.5 at 6.0 eV, 6.0 at 6.6 eV and 4.2 at 7.2 eV."]}, "run_times": {"this_property": ["HSE06 single point with band energies (16 atoms, 18 k-points, bands at 8 k-points): 20 s on 16 vCPUs (AMD EPYC).", "r²SCAN+rVV10 single point with independent-particle optics (16 atoms, 48 k-points, 148 bands, k·p interpolation between the k-points): 74 s on 4 vCPUs (AMD EPYC).", "r²SCAN+rVV10 single point with independent-particle optics (16 atoms, 48 k-points, 1 k-point for the optics, 43 empty bands): 41 s on 4 vCPUs (AMD EPYC).", "Together these used 13 vCPU-minutes."]}}